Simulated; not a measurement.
{"formula": "AuAlS2", "space_group": "Ibam", "property": "band gap under pressure", "method": {"name": "r²SCAN+rVV10, from cells of slightly less and more volume with the shape and atoms relaxed, at 0 K", "program": "dft", "known_error": "In our tests of r²SCAN on nine mostly stiff crystals without moments, the gap's dE/d ln V was on average 1.0 eV from the measured one and its dE/dP 7 meV per GPa, though a soft crystal's error per GPa can be many times that."}, "notes": ["Its molecules, chains or layers are only weakly bound to one another, so the modulus, and any slope per GPa, is rough.", "The slopes leave out spin–orbit coupling, which can change them.", "The remaining notes are on the crystal's structure and ground state.", "The gap in r²SCAN+rVV10 is typically 20 to 30% too narrow, by our tests.", "With spin–orbit coupling a gap in r²SCAN+rVV10 is usually too narrow, so it needn't be nearer the real one than the gap without."], "structure": {"cell": {"a": 6.362, "b": 8.949, "c": 5.991}, "sites": [["Au", "4c", 0, 0, 0], ["Al", "4b", 0.5, 0, 0.25], ["S", "8j", 0.1879, 0.362, 0]], "relaxed_in": "r²SCAN+rVV10", "starting_structure": "a calculated one from the Alexandria database"}, "values": {"gap_slope_with_pressure_meV_per_GPa": -184, "gap_slope_with_log_volume_eV": 5.07, "least_direct_gap_slope_with_log_volume_eV": 2.64, "hydrostatic_bulk_modulus_GPa": 27.6}, "ground_state": {"method": "r²SCAN+rVV10", "program": "dft", "energy_above_hull_meV_per_atom": 47, "band_gap_eV": 1.63, "band_gap_with_spin_orbit_eV": 1.38, "magnetic_order": "none"}, "notes_on_the_results": {"notes": ["With 2% less and more volume (steps of 0.02 in ln V), and the shape and atoms relaxed, the pressure changes by +0.60 and −0.50 GPa, which is a bulk modulus of 27.6 GPa. Each 1% of volume changes a by 0.10%, b by 0.76% and c by 0.14%.", "The r²SCAN+rVV10 gap changes by −110 meV when squeezed and by +92 meV when stretched, so dE/d ln V is 5.07 eV and dE/dP is −183.9 meV per GPa.", "The least direct gap changes by −55 meV when squeezed and by +50 meV when stretched, so its dE/d ln V is 2.64 eV and its dE/dP is −95.7 meV per GPa.", "The remaining notes are on the crystal's structure and ground state.", "The crystal lies 47 meV per atom above another structure of this formula, one from OQMD in space group R-3m."]}, "run_times": {"this_property": ["r²SCAN+rVV10 relaxation in a fixed cell, 8 runs (8 atoms, 288 k-points): from 5 s (2 steps) to 11 s (4 steps) on 16 vCPUs (AMD EPYC), summing to 57 s.", "r²SCAN+rVV10 single point with band energies, 3 runs (8 atoms, bands at 55 k-points): from 9 s (4×4×4 k-mesh) to 11 s (48 k-points) on 4 vCPUs (AMD EPYC), summing to 31 s.", "Together these used 17 vCPU-minutes."]}}